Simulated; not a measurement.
{"formula": "NiC6N2H4Br2", "space_group": "Pmc2_1", "property": "effective masses", "method": {"name": "r²SCAN+rVV10 without spin–orbit coupling or phonons, as the bare bands' conductivity masses, averaged over each edge's carriers at 300 K", "program": "The DFT code and BoltzTraP2 26.3.1", "known_error": "We have no test on magnets or on bands as narrow as its electrons', whose masses depend strongly on the functional, and whose real carriers often hop as small polarons."}, "notes": ["The layers lie in the ac plane.", "A carrier's mass is the harmonic mean over directions.", "The distance to the next band is the least at one k-point, among the states within 0.1 eV of the edge.", "A density-of-states mass is that of one band with both spins which would hold as many carriers.", "The moments are held in their order, which a real crystal may have lost at 300 K. Another order, even of nearly the same energy, can halve or double a heavy mass.", "Values are capped at 50 mₑ. A heavier mass is only rough, and the interpolation's noise can make it far too light.", "Coordinates of k are in the reciprocal axes of the conventional cell.", "The remaining notes are on the crystal's structure and ground state.", "Without a U, the gap in r²SCAN+rVV10 of a compound with moments on an open d shell can be several times too narrow.", "r²SCAN+rVV10 can choose the wrong magnetic order, or give one to a crystal that really has none."], "caution": "The crystal's structure or ground state is in some doubt; see the notes after the results.", "structure": {"cell": {"a": 3.682, "b": 7.131, "c": 15.83}, "sites": [["Ni", "2a", 0, 0.101, 0], ["C", "2a", 0, 0.1426, 0.3364], ["C", "2a", 0, 0.1591, 0.1841], ["C", "2a", 0, 0.2517, 0.2617], ["C", "2a", 0, 0.4394, 0.1123], ["C", "2a", 0, 0.448, 0.2637], ["C", "2a", 0, 0.459, 0.6872], ["N", "2a", 0, 0.0492, 0.3958], ["N", "2a", 0, 0.2512, 0.1108], ["H", "2a", 0, 0.0078, 0.1807], ["H", "2a", 0, 0.3077, 0.684], ["H", "2a", 0, 0.4772, 0.8233], ["H", "2a", 0, 0.4906, 0.5517], ["Br", "2b", 0.5, 0.1172, 0.5569], ["Br", "2b", 0.5, 0.311, 0.9386]], "relaxed_in": "r²SCAN+rVV10", "starting_structure": "a measured one from the Crystallography Open Database"}, "values": {"electron_mass_mₑ": 3.6, "electron_masses_by_direction_mₑ": {"along a": 2.1, "along c": 4.6, "along b": 6.6}, "electron_mass_within_layers_mₑ": 2.9, "electron_density_of_states_mass_mₑ": 2.3, "effective_density_of_conduction_states_at_300_K_per_cm3": 9e+19, "conduction_bottom_at": "zone-boundary point k = (0.5, 0.5, 0)", "distance_to_the_next_conduction_band_of_its_spin_eV": 0.0, "distance_to_the_conduction_bottom_of_the_other_spin_eV": 0.07, "hole_mass_mₑ": 1.2, "hole_masses_by_direction_mₑ": {"along a": 0.39, "along c": "over 50", "along b": "over 50"}, "hole_mass_within_layers_mₑ": 0.77, "hole_density_of_states_mass_mₑ": 4.1, "effective_density_of_valence_states_at_300_K_per_cm3": 2.1e+20, "valence_top_at": "zone-boundary point k = (0, 0.5, 0)", "distance_to_the_next_valence_band_of_its_spin_eV": 0.0, "distance_to_the_valence_top_of_the_other_spin_eV": 0.52}, "ground_state": {"method": "r²SCAN+rVV10", "program": "dft", "energy_above_hull_meV_per_atom": 246, "magnetic_order": "ferromagnetic", "kind_of_order_is_decided_in_this_method": false}, "notes_on_the_results": {"notes": ["Holes, whose edge lies at the zone-boundary point k = (0, 0.5, 0): 0.39 mₑ along a, 370 along c and 1800 along b, with a harmonic mean of 1.15. Within the layers the mass runs from 0.39 mₑ along a to 370 along c, with a harmonic mean of 0.77, or 0.76 with the heavier counted as 50. Their density-of-states mass, that of one band with both spins which would hold as many carriers as all their valleys do, is 4.12 mₑ. At the edge's own wavevector, the next band of its spin lies 0.01 eV lower. Among the states within 0.1 eV of the edge, that vertical distance falls to zero. The other spin's edge lies about 0.52 eV lower.", "The remaining notes are on the crystal's structure and ground state.", "The magnetic order is undecided, since the lowest states are too close to rank with confidence."]}, "run_times": {"this_property": ["r²SCAN+rVV10 single point with band energies, 7 runs (30 atoms, 128 k-points, spin-polarised): from 33 s (bands at 1 k-point) to 2.1 min (bands at 248 k-points) on 16 vCPUs (AMD EPYC), summing to 11 min.", "BoltzTraP2, band interpolation and Boltzmann transport (30 atoms, 10 bands, 710 irreducible k-points): 18 s on 4 vCPUs (AMD EPYC).", "Together these used 2.8 vCPU-hours."]}}